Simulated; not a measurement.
{"property": "adsorption energy", "adsorbate": "butanal", "adsorbate_name": "butanal", "adsorbate_formula": "C4H8O", "surface": "bare β-Mo₂N(001)", "series": ["Adsorption of aldehydes and ketones on bare β-Mo₂N(001), changing the groups on the carbonyl"], "definition": "The energy of the slab with one adsorbate, less those of the relaxed clean slab and the free adsorbate, so that a negative one means binding. It has no zero-point, thermal or spin–orbit term.", "method": "Plane-wave PAW DFT, with a dipole correction and Gaussian smearing of 0.2 eV, extrapolated to none. r²SCAN+rVV10 relaxed the slabs at a cutoff of 570 eV with a shifted 2×2 mesh, and their energies are single points with a Γ-centred 3×3 mesh. rev-vdW-DF2 and vdW-DF2 each relaxed the lowest structure and its references again, with no search of its own (so a looser form may be lower in it) and with the slab scaled to its own lattice, at 510 eV (570 for vdW-DF2). The free adsorbate is in a box, at Γ with 0.01 eV of smearing, relaxed from a conformer that the learned potential OrbMol chose. The DFT code's cutoffs are the middle of a smooth edge, and its single points have its search for lower electronic states. The slab's runs have no spin, though r²SCAN+rVV10 would lower the clean one's free energy at this smearing by 0.04 eV by making it magnetic, which is probably an artefact.", "slab": "The slab was cut from the bulk crystal, with 4 atomic layers. The lowest 2 are held at the bulk's places. The best arrangements from annealing with the learned potential PET-MAD-S were at most 0.01 eV lower in DFT. Its cell has 64 Mo and 32 N, and one adsorbate on one side, which is 0.69 per nm².", "search": "The learned potential PET-MAD with D3 and another learned potential proposed poses from 240 starts and 48 further moves. DFT took a few steps in 10 trials, and went on to relax 4. The search was for the whole molecule, and didn't look for its reactions, whose products may lie much lower. Starts were put in contact, so a barrier may lie between the gas and a structure here.", "known_errors": "Against 5 measured energies of small molecules on RuO₂, IrO₂ and TiN, r²SCAN+rVV10 failed our check. It missed them by 0.47 eV on average (41% of their mean), mostly binding too strongly. The other methods' errors in the energies were 31% in rev-vdW-DF2, 17% in vdW-DF2 and 36% in RPBE. Against the RPA on its own structures, on Cu, Ru, Mo and TiN, r²SCAN+rVV10 bound molecules more strongly by 0.42 eV on average (44%, in 38 cases), and atoms and radicals by 0.45 eV (12%, in 17). rev-vdW-DF2 did so by 21% and 13%. In 70 random cases, two searches that were at least as thorough as this one differed by over 0.05 eV in five (by up to 1.2 eV, or about 50%), and in a sixth only one of them found a minimum with the molecule whole. So a lower structure is missed in a few per cent or more. In 25 cases, 1.3 to 2 times the area moved the energy by 0.02 eV on average (1%), and 0.19 at most. On ten metallic faces two more held layers moved CO's and O's energies by 0.06 eV on average (2%), and by 0.13 at most.", "notes": ["The energies here count from a higher, metastable form."], "adsorption_energy_eV": {"r²SCAN+rVV10": -2.41, "rev-vdW-DF2": -2.17, "vdW-DF2": -1.37}, "agreement": "The 3 functionals agree on the sign. They span 1.04 eV, or 43% of r²SCAN+rVV10's value.", "log10_of_the_desorption_rate_per_s": {"about": "Only an estimate, which takes the binding energy for the barrier. Its prefactor of 1e16 per second is assumed, and could be off by two or three powers of ten. Each 0.1 eV of error in the energy is about another, and r²SCAN+rVV10 mostly binds too strongly, so the true rate is probably higher, and may lie outside the range. A reaction may come first.", "150 °C": {"r²SCAN+rVV10": -13, "range_over_the_functionals": [-13, 0]}, "300 °C": {"r²SCAN+rVV10": -5, "range_over_the_functionals": [-5, 4]}}, "in_r²SCAN+rVV10": {"geometry": {"about": "A bond here is a distance within 0.4 Å of the sum of two covalent radii, or 0.3 Å with H.", "binding": "1 of its C is bonded to 2 Mo of the surface; its O is bonded to 2 Mo of the surface; 2 of its H are each bonded to 1 Mo of the surface; 1 of its C is bonded to 1 Mo of the surface.", "bonds_to_the_surface": {"adsorbate C (which had bonds to 1 C, 1 H and 1 O) to surface Mo (which had 3 N among its neighbours)": {"ang": [2.22], "bond_index_ICOBI": [0.49]}, "adsorbate O (which had bonds to 1 C) to surface Mo (which had 3 N among its neighbours)": {"ang": [2.17], "bond_index_ICOBI": [0.38]}, "adsorbate O (which had bonds to 1 C) to surface Mo (which had 2 N among its neighbours)": {"ang": [2.24], "bond_index_ICOBI": [0.32]}, "adsorbate C (which had bonds to 1 C, 1 H and 1 O) to surface Mo (which had 2 N among its neighbours)": {"ang": [2.42], "bond_index_ICOBI": [0.24]}, "adsorbate H (which had bonds to 1 C) to surface Mo (which had 3 N among its neighbours)": {"ang": [2.0], "bond_index_ICOBI": [0.12]}, "adsorbate C (which had bonds to 2 C and 2 H) to surface Mo (which had 3 N among its neighbours)": {"ang": [2.5], "bond_index_ICOBI": [0.13]}, "adsorbate H (which had bonds to 1 C) to surface Mo (which had 2 N among its neighbours)": {"ang": [2.08], "bond_index_ICOBI": [0.08]}}, "height_of_its_lowest_O_over_the_outermost_Mo_and_N_ang": 1.41, "its_most_changed_bonds_free_and_adsorbed_ang": {"C–O": [[1.204, 1.388]], "C–H": [[1.099, 1.157], [1.115, 1.148], [1.099, 1.094], [1.092, 1.095]], "C–C": [[1.499, 1.512], [1.518, 1.525], [1.522, 1.521]]}, "angles_free_and_adsorbed_deg": {"at its bonded C": [[114.9, 120.4, 124.7], [106.2, 110.5, 116.6]]}, "largest_move_in_the_slab_but_for_H_ang": {"N": 0.14}, "shortest_distance_to_its_periodic_images_ang": 8.15}, "parts_of_the_energy_eV": {"straining_the_slab": 0.38, "straining_the_adsorbate": 2.1, "joining_the_two_in_those_shapes": -4.89}, "rVV10's_term_within_the_whole_eV": -0.52, "bader_charges_e": {"net_on_the_adsorbate's_atoms": -0.93, "at_its_closest_bonds_before_and_after": {"adsorbate O (which had bonds to 1 C)": [-1.17, -1.15], "adsorbate C (which had bonds to 1 C, 1 H and 1 O)": [1.07, 0.27], "adsorbate C (which had bonds to 2 C and 2 H)": [0.01, -0.03], "surface Mo (which had 3 N among its neighbours)": [0.94, 1.07]}}, "dipole_of_the_free_adsorbate_debye": 2.65, "work_function_clean_and_covered_eV": [3.79, 3.49], "d_band_centre_of_the_clean_site_from_the_fermi_level_eV": {"Mo": -0.35}, "other_relaxed_structures": [{"binding": "1 of its C is bonded to 2 Mo of the surface; its O is bonded to 2 Mo of the surface; 2 of its H are each bonded to 1 Mo of the surface; 1 of its C is bonded to 1 Mo of the surface.", "closest_bonds": ["adsorbate C (which had bonds to 1 C, 1 H and 1 O) to surface Mo (which had 3 N among its neighbours), 2.22 Å", "adsorbate O (which had bonds to 1 C) to surface Mo (which had 3 N among its neighbours), 2.17 Å"], "energy_from_the_same_zero_eV": -2.36}], "structure": {"about": "In Å, from the slab's nearest atom, with z along the outward normal.", "cell_ang": [[12.014, 0.0, 0.0], [0.0, 12.014, 0.0], [0.0, 0.0, 27.0]], "adsorbate": ["C -0.25 1.59 4.07", "C 0.86 0.79 3.41", "C 0.33 -0.28 2.46", "C 1.35 -0.89 1.53", "O 1.40 -2.28 1.50", "H 0.15 2.34 4.75", "H -0.93 0.95 4.63", "H -0.84 2.12 3.31", "H 1.53 1.45 2.85", "H 1.48 0.29 4.17", "H -0.54 0.26 1.91", "H -0.21 -1.08 2.97", "H 2.36 -0.45 1.83"], "nearest_atoms_of_the_slab": ["Mo 0.00 0.00 0.00", "Mo 2.85 0.01 -0.14", "Mo 2.81 -2.88 -0.04", "Mo -0.03 -2.90 -0.11", "N 1.40 -4.54 0.13", "N 1.40 1.66 0.18", "N -1.66 -1.47 0.19", "N 4.44 -1.45 0.23", "Mo -3.10 0.04 -0.15", "Mo 1.37 -1.47 -1.87", "Mo -0.12 3.07 -0.17", "Mo 2.94 3.12 -0.06"]}}, "as_the_other_functionals_relaxed_it": {"rev-vdW-DF2": {"lattice_longer_by_percent": 0.3, "bond_from_its_C_to_Mo_ang": 2.23}, "vdW-DF2": {"lattice_longer_by_percent": 2.9, "binding": "1 of its C is bonded to 2 Mo of the surface; its O is bonded to 2 Mo of the surface; 1 of its H is bonded to 1 Mo of the surface; 1 of its C is bonded to 1 Mo of the surface.", "bond_from_its_C_to_Mo_ang": 2.29}}, "orbital_levels_from_the_vacuum_eV": {"about": "An empty level within 1.2 eV of the vacuum is left out.", "r²SCAN+rVV10": {"free_adsorbate": {"highest_filled": -6.1, "lowest_empty": -1.57}}}, "runs_below": "They are those on the slab with its adsorbate, and any that ran out of memory. The references' had like inputs, and are left out with their warnings. The first steps were stopped after six on purpose, which the DFT code can call a failure.", "run_times": ["relaxations with a learned potential, and not DFT (109 atoms): 31 s on one shared H100.", "search for poses with the learned potential PET-MAD-S 1.6.0 and D3 (109 atoms): 1,691 s on 16 vCPUs (AMD EPYC).", "r²SCAN+rVV10 first steps from several poses in the DFT code, 3 runs (109 atoms): 594 to 2,542 s each on 8 vCPUs (AMD EPYC, Intel Xeon).", "r²SCAN+rVV10 relaxation, 4 runs (109 atoms): 312 to 797 s each on 8 vCPUs (AMD EPYC, Intel Xeon).", "r²SCAN+rVV10 single point, 3 runs (109 atoms): 281 to 755 s each on 16 vCPUs (AMD EPYC, Intel Xeon).", "rev-vdW-DF2 relaxation (109 atoms): 324 s on 8 vCPUs (AMD EPYC).", "rev-vdW-DF2 single point (109 atoms): 204 s on 16 vCPUs (Intel Xeon).", "vdW-DF2 relaxation (109 atoms): 1,916 s on 8 vCPUs (Intel Xeon).", "vdW-DF2 single point (109 atoms): 405 s on 16 vCPUs (Intel Xeon)."]}